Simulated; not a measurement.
{"formula": "NbFeSi", "space_group": "Cmcm", "property": "plasma frequency and Fermi velocity", "method": {"name": "r²SCAN", "program": "The DFT code and BoltzTraP2 26.3.1", "known_error": "In our tests on 28 metals, its plasma frequencies missed the measured ones by 13% in the median and were mostly too high, most of all in the magnets Fe and FeSn, at 1.7 and 2.6 times the measured."}, "notes": ["BoltzTraP2 interpolated the bands from 2480 irreducible k-points. The sums over the Fermi surface are at 300 K, without spin–orbit coupling. The plasma frequency is Drude's, unscreened. All electrons are taken to have one mean free path λ, which isn't calculated. Correlations that make electrons heavier are left out.", "These are the figures of the magnetic order that is given, and can change much with that order.", "The remaining notes are on the crystal's structure and ground state.", "r²SCAN puts the magnetic metals Cr, Fe and Co too low in energy beside many of their compounds, so one that has been made can seem unstable, most of all where that element is among its competing phases.", "r²SCAN can give a metal moments that are too large, or that the real one lacks, and can choose the wrong order."], "caution": "The crystal's structure or ground state is in some doubt; see the notes after the results.", "values": {"plasma_frequency_eV": 2.52, "rms_fermi_velocity_1e5_m_per_s": 2.68, "resistivity_times_mean_free_path_1e-16_ohm_m2": 22.8, "lowest_plasma_frequency_eV": 2.51, "highest_plasma_frequency_eV": 2.54, "resistivity_times_mean_free_path_along_best_axis_1e-16_ohm_m2": 22.4, "resistivity_times_mean_free_path_along_worst_axis_1e-16_ohm_m2": 23.4}, "structure": {"cell": {"a": 3.631, "b": 9.199, "c": 5.003}, "sites": [["Nb", "4c", 0, 0.2971, 0.25], ["Fe", "4a", 0, 0, 0], ["Si", "4c", 0, 0.5949, 0.25]], "relaxed_in": "r²SCAN", "starting_structure": "a calculated one from the Materials Project"}, "ground_state": {"method": "r²SCAN", "program": "dft", "energy_above_hull_meV_per_atom": 56, "magnetic_order": "antiferromagnetic"}, "notes_on_the_results": {"notes": ["The plasma frequency is 2.54 eV along c, 2.52 along a and 2.51 along b, with a root mean square of 2.52. On their own k-mesh, these sums have 0.47 states per eV and atom at the Fermi level.", "The resistivity times λ is 22.4 × 10⁻¹⁶ Ω m² along c, 22.6 along b and 23.4 along a, with a harmonic mean of 22.8.", "The remaining notes are on the crystal's structure and ground state.", "The crystal lies 56 meV per atom above another structure of this formula, one from the Materials Project in space group Pnma."]}, "run_times": {"this_property": ["r²SCAN single point with band energies, 11 runs (12 atoms, 540 k-points, spin-polarised): from 18 s (bands at 320 k-points) to 68 s (bands at 443 k-points) on 16 vCPUs, summing to 7.7 min.", "BoltzTraP2, band interpolation and Boltzmann transport, 4 runs (12 atoms, 12 bands): from 4 s (126 irreducible k-points) to 31 s (2,480 irreducible k-points) on 4 vCPUs (AMD EPYC), summing to 46 s.", "Together these used 2.1 vCPU-hours."]}}